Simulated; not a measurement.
{"formula": "FePt8Cu2", "space_group": "C2/m", "property": "altermagnetism and spin splitting", "method": {"name": "r²SCAN", "program": "dft", "known_error": "Its classing of a given order agreed with a second analysis for all 137 antiferromagnets in our tests, so it is as sure as the calculated order and structure."}, "notes": ["The values leave out spin–orbit coupling.", "The remaining notes are on the crystal's structure and ground state.", "r²SCAN puts the magnetic metals Cr, Fe and Co too low in energy beside many of their compounds, so one that has been made can seem unstable, most of all where that element is among its competing phases.", "r²SCAN can give a metal moments that are too large, or that the real one lacks, and can choose the wrong order."], "values": {"is_altermagnet": false, "largest_spin_moment_within_a_sphere_μB": 3.53}, "structure": {"cell": {"a": 13.874, "b": 3.896, "c": 6.122, "beta": 105.86}, "sites": [["Fe", "2a", 0, 0, 0], ["Pt", "4i", 0.095, 0, 0.4473], ["Pt", "4i", 0.181, 0, 0.9152], ["Pt", "4i", 0.3631, 0, 0.815], ["Pt", "4i", 0.453, 0, 0.2728], ["Cu", "4i", 0.2736, 0, 0.3664]], "relaxed_in": "r²SCAN", "starting_structure": "a calculated one from the Alexandria database"}, "ground_state": {"method": "r²SCAN", "program": "dft", "energy_above_hull_meV_per_atom": 35, "magnetic_order": "antiferromagnetic"}, "notes_on_the_results": {"notes": ["In the calculated order, spins are parallel out to 3.90 Å, and opposed in all of the Fe–Fe pairs at 6.12 Å and in none at 7.21 Å. The real crystal's pattern can be another.", "It isn't an altermagnet, since a translation takes one spin's atoms to the other's, which makes the two spins' bands the same at every k-point. None of the orders that were searched is one."]}}